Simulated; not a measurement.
{"formula": "HfF4", "space_group": "C2/c", "property": "band gap under pressure", "method": {"name": "r²SCAN, from cells of slightly less and more volume with the shape and atoms relaxed, at 0 K", "program": "dft", "known_error": "In our tests of r²SCAN on nine mostly stiff crystals without moments, the gap's dE/d ln V was on average 1.0 eV from the measured one and its dE/dP 7 meV per GPa, though a soft crystal's error per GPa can be many times that."}, "notes": ["The slopes leave out spin–orbit coupling, which can change them.", "The remaining notes are on the crystal's structure and ground state.", "A real form can lie above another if it is made at high pressure or temperature. DFT can also misrank two forms, as r²SCAN puts rutile above anatase, and hcp Co above bcc.", "The gap of a halide in r²SCAN is typically 25 to 35% too narrow, by our tests."], "values": {"gap_slope_with_pressure_meV_per_GPa": 16.4, "gap_slope_with_log_volume_eV": -2.37, "least_direct_gap_slope_with_log_volume_eV": -2.41, "hydrostatic_bulk_modulus_GPa": 145}, "structure": {"cell": {"a": 11.754, "b": 9.912, "c": 7.68, "beta": 126.14}, "sites": [["Hf", "4e", 0, 0.2142, 0.25], ["Hf", "8f", 0.2054, 0.4287, 0.8333], ["F", "4c", 0.25, 0.25, 0], ["F", "4e", 0, 0.6072, 0.25], ["F", "8f", 0.1094, 0.2921, 0.5751], ["F", "8f", 0.1171, 0.0536, 0.4555], ["F", "8f", 0.1183, 0.3796, 0.2826], ["F", "8f", 0.1233, 0.1535, 0.1504], ["F", "8f", 0.212, 0.4706, 0.1063]], "relaxed_in": "r²SCAN", "starting_structure": "a measured one from the Crystallography Open Database"}, "ground_state": {"method": "r²SCAN", "program": "dft", "energy_above_hull_meV_per_atom": 6, "band_gap_eV": 6.15, "band_gap_with_spin_orbit_eV": 6.14, "magnetic_order": "none"}, "notes_on_the_results": {"notes": ["With 2% less and more volume (steps of 0.02 in ln V), and the shape and atoms relaxed, the pressure changes by +3.01 and −2.78 GPa, which is a bulk modulus of 145 GPa. Each 1% of volume changes a by 0.32%, b by 0.24% and c by 0.28%, and the angles too.", "The r²SCAN gap changes by +47 meV when squeezed and by −48 meV when stretched, so dE/d ln V is −2.37 eV and dE/dP is 16.4 meV per GPa.", "The least direct gap changes by +49 meV when squeezed and by −47 meV when stretched, so its dE/d ln V is −2.41 eV and its dE/dP is 16.7 meV per GPa.", "The remaining notes are on the crystal's structure and ground state.", "The crystal lies 6 meV per atom above another structure of this formula, one built by analogy with a form of ZrF₄, in space group P4_2/m."]}, "run_times": {"this_property": ["r²SCAN relaxation in a fixed cell, 7 runs (30 atoms, 120 k-points): from 20 s (1 step) to 39 s (4 steps) on 16 vCPUs (AMD EPYC), summing to 3.8 min.", "r²SCAN single point with band energies, 3 runs (30 atoms, 3×3×3 k-mesh, bands at 49 k-points): 13 to 17 s each on 16 vCPUs (AMD EPYC), summing to 46 s.", "Together these used 72 vCPU-minutes."]}}